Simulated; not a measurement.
{"formula": "Sr3Co2O4Cl2", "space_group": "I4/mmm", "property": "band gap", "method": {"name": "HSE06, without phonons or spin–orbit coupling", "program": "dft", "known_error": "In our tests on 44 magnetic insulators of 3d metals, HSE06 missed the measured gap, mostly an edge of absorption, by 0.7 eV on average, and was usually too wide."}, "notes": ["Those differ slightly, which adds to the error of any difference between the runs, and can by itself fail a check.", "Whether the gap is direct is judged in the zone of the magnetic cell, which is twice as large as the crystal's primitive cell and folds its bands.", "Excitations within a partly filled d shell can absorb light far below this gap.", "The remaining notes are on the crystal's structure and ground state.", "r²SCAN+U can choose the wrong magnetic order, or give one to a crystal that really has none."], "caution": "Some of these results are doubtful; see the notes after them.", "values": {"band_gap_eV": 2.92, "gap_type": "indirect", "least_direct_gap_eV": 3.31, "sizes_of_the_largest_moments_within_atomic_spheres_μB": {"Co": 2.52}}, "structure": {"cell": {"a": 4.013, "c": 22.365}, "sites": [["Sr", "2a", 0, 0, 0], ["Sr", "4e", 0, 0, 0.1505], ["Co", "4e", 0, 0, 0.4249], ["O", "8g", 0, 0.5, 0.0768], ["Cl", "4e", 0, 0, 0.2973]], "relaxed_in": "r²SCAN+U (U = 2.3 eV on Co)", "starting_structure": "a calculated one from the Materials Project"}, "ground_state": {"method": "r²SCAN+U", "program": "dft", "energy_above_hull_meV_per_atom": 26, "band_gap_eV": 2.0, "magnetic_order": "antiferromagnetic"}, "notes_on_the_results": {"notes": ["HSE06's state is the lower of two that were found with the d or f orbitals filled differently, by 23 meV per atom."]}, "run_times": {"this_property": ["HSE06 single point with band energies (22 atoms, 20 k-points, bands at 5 k-points, spin-polarised): 45 s on 16 vCPUs (AMD EPYC).", "PBEsol+U single point, 2 runs (22 atoms, 9 k-points, spin-polarised): 8 to 9 s each on 4 vCPUs (AMD EPYC).", "PBEsol+U search for the lowest filling of the orbitals (22 atoms, 9 k-points, spin-polarised, light settings): 2.3 min on 4 vCPUs (AMD EPYC).", "HSE06 single point with band energies (22 atoms, 20 k-points, bands at 5 k-points, spin-polarised): 5.3 min on 16 vCPUs (AMD EPYC).", "Together these used 1.8 vCPU-hours."]}}